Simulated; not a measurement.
{"property": "capture of carriers at a defect's level", "host": "quartz-type GeO₂", "formula": "GeO2", "space_group": "P3_121", "defect": "a vacancy of Ge", "symbol": "v_Ge", "level": "(-1/-2)", "series": ["Capture at the levels of v_Ge in quartz-type GeO₂", "Capture at the (-1/-2) level of v_Ge in quartz-type GeO₂, alone and with a neighbouring defect", "Capture at the (-1/-2) level of defects on a site of Ge in quartz-type GeO₂", "Capture at the (-1/-2) level of a vacancy on a cation's site, in several hosts"], "method": "Every value is calculated by DFT, and not measured, in our plane-wave PAW DFT code. Each is under its method's name: the screened hybrid HSE06; DD-r²SCAN, which is r²SCAN with a share of 1/ε∞ = 0.339 of unscreened exact exchange; the middle-range hybrid HISS; or plain r²SCAN, whose gap is too narrow. The cell has 126 sites, on r²SCAN's lattice, with one mean-value k-point and smooth cutoffs centred on 510 eV (HSE06 and HISS) and 540 eV (DD-r²SCAN and r²SCAN). Each charge's start came from a search of many sites, shapes and spins in r²SCAN and HSE06, on an earlier build. HSE06 relaxed those starts. To find two states that a downhill path joins, one charge's structure is then given the other charge and relaxed. Each method relaxed both states at those spins, and followed each along the line through the minima, with closed shells kept unpolarised. Lower electronic states were searched for at both minima's structures, and not at the other points. The points take a looser SCF tolerance than the default, which moved a test's energy by under 0.2 meV. Where the carrier leaves its orbital on the defect, the difference of the two curves is extended as a straight line. Levels have Kumagai and Oba's correction (Phys. Rev. B 89, 195205), and count from that method's own band edges. The ions beyond the cell are added, as a second vibration that a point charge displaces, to the relaxation energies, Huang–Rhys factors, light, barriers and cross-sections. Cross-sections follow Alkauskas, Yan and Van de Walle (Phys. Rev. B 90, 075202), on each method's anharmonic curves. All take HSE06's electron–phonon coupling with the bands within 26 meV of the edge, uncorrected for the cell's charge, and a point charge's Sommerfeld factor at HSE06's harmonic mean mass. That analysis is by our own code. There is no spin–orbit coupling, dispersion term, vibrational entropy or narrowing of the gap by vibrations.", "lab_check": {"result": "This kind missed most of the marks that were set before it was compared with measurements. Only its levels passed. The figures are HSE06's, mostly for Si, Ge and GaN, and no gate oxide or silicon nitride was checked.", "levels": "Passed in HSE06 and DD-r²SCAN, and missed in the other two. 55 of 57 were found, and missed by 0.13 eV on average (10% of the gap), and by up to 0.67. DD-r²SCAN's missed by 0.13, HISS's by 0.18 and r²SCAN's by 0.28. Differences within a host missed by 0.14 eV, which is 90% of their mean size, though those over 0.2 eV had the right sign in 93% of pairs. The only three in oxides (Ga₂O₃ and ZnO) were all about 0.4 eV too shallow (34 to 71% of their depth). HSE06's gaps of GaN and AlN are 8% too narrow, and the other hybrids' 5 to 16% too wide. Oxides' gaps may be further off.", "relaxation_energies": "Missed. 20 were too large by 0.17 eV on average (53% of the measured mean), as an offset and not a factor, and the other hybrids' were larger still. In GaN about 0.07 eV of that comes from how the measured ones are defined. Changes within a host were good to 28%, and those over 0.1 eV had the right sign in 96% of pairs. Ten phonon energies were 37% too low, largely as they leave out the ions beyond the cell.", "light": "Missed. All 16 energies were too low, by 0.45 eV on average (17%; DD-r²SCAN's missed by 12% and HISS's by 11%) and by up to 1.3 in ZnO, though changes over 0.2 eV within a host all had the right sign. Ten widths in GaN were within 11% on average, but their order was unreliable.", "cross_sections": "Missed badly. 30 of 44 got a value. The 16 that release under three times their relaxation energy were off by a median factor of 10, and by up to 10⁵. The other 14 were off by a median factor of about 6,000, and by up to 10¹⁰ or more, nearly all too low, as were all 7 at attractive centres.", "barriers": "Missed. The cross-sections' own had a value for only 11, which missed by 0.02 eV on average, or as much as their size. Of the 16 classical barriers on the curves, 8 were under 0.1 eV, and the rest were 0.12 to 2.3 eV. So a high barrier or a small cross-section here doesn't show that the real capture is slow."}, "known_error": "A random sample, of 69 levels of 25 defects, was repeated in HSE06 in a cell about twice as large, at one k-point. In gaps over 2 eV the levels moved by 0.3% of the gap on average, the relaxation energies by 1.5% of their mean and the barriers by 5% of theirs. In narrower gaps those were 1.3%, 7% and 27%, the last mostly in a few cases. Cross-sections typically moved under twofold, but at worst by over 10⁵ (in Ge). By the later, fuller set of those repeats, about one in nine distances between the minima, and one in seven Huang–Rhys factors, moved by 10% or more. Searching 26 crossings in all coordinates changed their barriers by about 20% of their mean, and lowered 5 by over 0.1 eV. In a small cell, VASP's HSE06 repeated 172 sums of the two relaxation energies to 0.3% of their mean in the wider gaps, and to 0.5% in the narrower. In one more it ended in another electronic state, and was 55% higher. A barrier that rests on an extended curve is rough. Searching 61 defects again, with three times the random moves, found a lower state at 7 of their 183 stable charges (4%).", "definitions": "Q is the mass-weighted distance along the straight line from the higher charge's minimum (x = 0) to the lower's (x = 1). A charge's relaxation energy is its energy at the other's structure above its own minimum. Its phonon energy is from the cell's curvature along Q about that minimum, and its Huang–Rhys factor counts the phonons in its relaxation. A barrier on the curves is the least classical energy at which the two states meet, with the carrier at its band's edge. Tunnelling or a crossing off the line can make a real activation energy far lower, and a repulsive centre's field adds to it. Marcus's is (released − λ)²/4λ, for the mean relaxation energy λ, where the two are within twofold. A capture is inverted if it releases more than the final charge's relaxation energy. Light's energies are vertical ones, between the level and that band's edge. They're given where they lie in the gap and both charges keep the carrier on the defect, and don't show that it glows. A width is at half height, for a Gaussian. It takes one vibration along the line for all those in the cell, and so is narrower than they would give wherever soft and stiff ones both take part. A cross-section is for direct capture by many phonons alone, into one final structure, and is the coefficient over √(3kT/m), with the density-of-states mass. It leaves out capture through excited or hydrogen-like states, other vibrations, Auger capture and light, so a real one can be far larger. The carrier is taken to be in its band, though many oxides trap holes by themselves. A host's atom between the sites, with an empty site beside it, has sometimes just swung aside by about 1 Å, with its bonds whole. A small v is a vacancy.", "notes_with_values_in_HSE06_unless_they_name_another_method": ["Some of these results are doubtful; see the notes after them."], "band_gap_eV": {"HSE06": 5.58, "DD-r²SCAN": 7.82, "HISS": 6.91, "r²SCAN": 4.22}, "level_above_valence_band_eV": {"HSE06": 3.34, "DD-r²SCAN": 4.91, "HISS": 4.3, "r²SCAN": 2.39}, "distance_between_the_minima_u½Å": {"HSE06": 7.42, "DD-r²SCAN": 7.59, "HISS": 7.59, "r²SCAN": 7.41}, "longest_move_of_an_atom_Å": {"HSE06": 1.04, "DD-r²SCAN": 1.06, "HISS": 1.07, "r²SCAN": 1.01}, "part_of_each_relaxation_energy_from_ions_beyond_the_cell_eV": 0.29, "states": [{"charge": -1, "net_spin_μB": 1, "structure_in_HSE06": "One O lies between the sites, with 1 O at 1.44 Å and 1 Ge at 1.80 Å. A 4-fold site of Ge is empty, 1.20 Å from the O. A 2-fold site of O is empty, 1.43 Å from the O. The two empty sites are 1.74 Å apart. Of the host's other atoms, these have drawn together: Ge–O from 3.42 to 2.02 Å.", "relaxation_is_a_rough_one_from_an_extended_curve_in": "HSE06 and r²SCAN", "relaxation_energy_eV": {"HSE06": 2.13, "DD-r²SCAN": 2.42, "HISS": 2.41, "r²SCAN": 1.53}, "phonon_energy_meV": {"HSE06": 22, "DD-r²SCAN": 22, "HISS": 22, "r²SCAN": 21}, "Huang_Rhys_factor": {"HSE06": 88.0, "DD-r²SCAN": 99.0, "HISS": 98.0, "r²SCAN": 62.0}}, {"charge": -2, "net_spin_μB": 0, "structure_in_HSE06": "One O lies between the sites, with 2 Ge at 1.74 to 1.89 Å. One O lies between the sites, with 1 O at 1.44 Å and 1 Ge at 1.81 Å. A 2-fold site of O is empty, 1.26 Å from the O and 2.41 Å from the O. A 4-fold site of Ge is empty, 2.92 Å from the O and 1.17 Å from the O. A 2-fold site of O is empty, 3.86 Å from the O and 1.41 Å from the O. Those two atoms are 3.35 Å apart. Of the host's other atoms, these have drawn together: Ge–O from 3.42 to 1.98 Å.", "relaxation_energy_eV": {"HSE06": 1.76, "DD-r²SCAN": 1.85, "HISS": 1.84, "r²SCAN": 1.62}, "phonon_energy_meV": {"HSE06": 47, "DD-r²SCAN": 49, "HISS": 49, "r²SCAN": 44}, "Huang_Rhys_factor": {"HSE06": 35.0, "DD-r²SCAN": 35.0, "HISS": 35.0, "r²SCAN": 34.0}}], "electron_capture": {"reaction": "v_Ge(-1) + e⁻ → v_Ge(-2)", "centre": "repulsive", "energy_released_eV": {"HSE06": 2.24, "DD-r²SCAN": 2.91, "HISS": 2.61, "r²SCAN": 1.83}, "barrier_on_the_curves_eV": {"r²SCAN": 0.02}, "Marcus's_barrier_eV": {"HSE06": 0.01, "DD-r²SCAN": 0.07, "HISS": 0.03, "r²SCAN": 0.01}, "emitted_light_eV": {"HSE06": 0.48, "DD-r²SCAN": 1.06, "HISS": 0.77, "r²SCAN": 0.21}, "its_width_at_0_K_eV": {"DD-r²SCAN": 0.42, "HISS": 0.42}, "absorbed_light_that_frees_the_carrier_eV": {"DD-r²SCAN": 5.33, "HISS": 5.02}, "doubts_on_the_cross_section": "In HSE06 and HISS the curves cross close to the minimum at which the coupling was taken, where a coupling that is linear in the move vanishes, so the cross-section may be off tenfold or more, mostly by being too small.", "direct_multiphonon_cross_section_at_300_K_cm²": {"HSE06": 2.7e-21, "DD-r²SCAN": 3.3e-24, "HISS": 1.7e-22}, "its_range_among_the_hybrids_in_decades": 2.9, "in_HSE06": {"coupling_eV_per_u½Å": 0.0098, "coupling_taken_at": "v_Ge(-1)", "Sommerfeld_factor_at_300_K": 0.00055, "coefficient_at_300_K_cm³_per_s": 4.9e-14, "cross_section_cm²": {"150 K": 1.2e-22, "450 K": 1.5e-20}, "its_activation_energy_near_300_K_eV": 0.11}}, "hole_capture": {"reaction": "v_Ge(-2) + h⁺ → v_Ge(-1)", "centre": "attractive", "energy_released_eV": {"HSE06": 3.34, "DD-r²SCAN": 4.91, "HISS": 4.3, "r²SCAN": 2.39}, "barrier_rests_on_an_extended_curve_in": "HSE06, HISS and r²SCAN", "barrier_on_the_curves_eV": {"HSE06": "0.6 to 1.0, by where the extension begins", "DD-r²SCAN": "not found, as too few points count", "HISS": "1.3 to 2.0, by where the extension begins", "r²SCAN": "0.3 to 0.4, by where the extension begins"}, "Marcus's_barrier_eV": {"HSE06": 0.25, "DD-r²SCAN": 0.91, "HISS": 0.56, "r²SCAN": 0.1}, "emitted_light_eV": {"DD-r²SCAN": 2.5, "HISS": 1.89}, "absorbed_light_that_frees_the_carrier_eV": {"HSE06": 5.11, "DD-r²SCAN": 6.76, "HISS": 6.14, "r²SCAN": 4.01}, "no_cross_section": "The curves give none."}, "agreement_between_methods": {"the_level_lies": {"in the gap's upper half": "HSE06, DD-r²SCAN, HISS and r²SCAN"}, "the_electron's_capture_is": {"inverted": "HSE06, DD-r²SCAN, HISS and r²SCAN"}, "the_hole's_capture_is": {"inverted": "HSE06, DD-r²SCAN, HISS and r²SCAN"}, "range_of_λ_among_the_hybrids_as_percent_of_its_mean": 9}, "atoms_in_HSE06": {"orbital_that_takes_the_carrier": "By Löwdin's projections at x = 0.44 and one k-point, which can make like atoms differ, it has 81% on O4 (mostly p) and 9% on O6 (mostly p), and 1% on the half of the atoms that is furthest from the defect.", "bonds_and_near_distances_that_change_most_Å_from_-1_to_-2": ["O4–Ge3 3.250 → 1.894", "O5–O4 3.273 → 4.064", "O4–O2 3.399 → 4.012", "Ge2–Ge3 3.195 → 2.681", "O6–Ge3 1.741 → 1.855", "O10–Ge3 1.740 → 1.840", "Ge3–O7 1.739 → 1.813", "O5–O2 3.458 → 3.415", "Ge3–O8 1.739 → 1.782"], "columns": "atom | place at x = 0, in Å from the defect's middle | move to x = 1, in Å | moments at x = 0 and 1, in μB | Bader charges likewise", "nearest_atoms": ["O1 | 0.07 -0.30 0.59 | 0.06 0.02 -0.04 | 0.01 0.00 | -0.61 -0.61", "O2 | -0.30 -1.65 0.90 | 0.05 0.03 -0.02 | 0.00 0.00 | -0.64 -0.65", "Ge1 | -1.03 0.87 1.41 | 0.04 0.01 -0.03 | 0.00 0.00 | 2.57 2.57", "O3 | -1.81 2.04 0.41 | 0.04 0.01 -0.03 | 0.00 0.00 | -1.33 -1.34", "O4 | 2.15 -0.23 -0.98 | 1.01 -0.23 0.10 | 0.89 0.00 | -0.66 -1.27", "O5 | -0.26 -1.78 -2.56 | -0.03 -0.03 0.02 | 0.01 0.00 | -1.27 -1.27", "Ge2 | 2.80 -1.01 -2.43 | 0.33 -0.15 -0.04 | 0.03 0.00 | 2.54 2.51", "O6 | 4.46 -1.21 -1.92 | 0.40 -0.27 -0.38 | 0.04 0.00 | -1.29 -1.30", "O7 | 4.75 0.88 0.08 | 0.28 0.04 0.18 | 0.01 0.00 | -1.30 -1.27", "Ge3 | 5.34 -0.64 -0.53 | -0.31 -0.01 -0.12 | 0.00 0.00 | 2.60 2.58", "O8 | 5.26 -1.84 0.74 | -0.17 -0.04 -0.10 | 0.00 0.00 | -1.30 -1.31", "O9 | 1.90 -3.28 -5.46 | 0.02 0.03 0.04 | 0.00 0.00 | -1.30 -1.30", "O10 | 6.98 -0.39 -1.03 | -0.15 -0.05 0.06 | 0.00 0.00 | -1.30 -1.29"]}, "curves_in_HSE06": {"columns": "x | Q in u½Å | the cell's energy in eV above its own minimum, of v_Ge(-1) | of v_Ge(-2). Brackets mark a point that the curve leaves out, as one charge's electrons are changing their state there or before it, and a dash one that wasn't obtained.", "points": ["-0.81 | -6.00 | 2.603 | (5.042)", "-0.61 | -4.51 | 1.415 | 3.688", "-0.42 | -3.08 | 0.624 | 2.691", "-0.22 | -1.64 | 0.164 | 1.980", "0.00 | 0.00 | 0.000 | 1.468", "0.11 | 0.82 | 0.037 | 1.295", "0.22 | 1.65 | 0.139 | 1.154", "0.33 | 2.47 | 0.297 | 1.024", "0.44 | 3.30 | 0.496 | 0.885", "0.56 | 4.12 | 0.723 | 0.720", "0.67 | 4.95 | 0.962 | 0.524", "0.78 | 5.77 | 1.206 | 0.305", "0.89 | 6.60 | (1.435) | 0.101", "1.00 | 7.42 | (1.578) | 0.000", "1.14 | 8.47 | (2.005) | 0.328", "1.18 | 8.78 | (2.319) | 0.627", "1.25 | 9.29 | (3.172) | 1.462", "1.31 | 9.73 | – | 2.682"]}, "host_crystal": {"primitive_cell_Å": ["4.9873 0.0000 0.0000", "-2.4936 4.3191 0.0000", "0.0000 0.0000 5.6746"], "supercell_matrix": [[0, 1, -2], [2, -1, 0], [-3, -2, 0]], "nearest_image_Å": 12.4, "means_over_directions_in_r²SCAN": {"optical_permittivity": 2.95, "static_permittivity": 5.92, "mean_longitudinal_optical_phonon_meV": 88}, "masses_of_one_band_and_valley_in_HSE06": {"electron": {"density_of_states": 0.41, "harmonic_mean": 0.41}, "hole": {"density_of_states": 10.0, "harmonic_mean": 4.3}}}, "notes_on_the_results": {"notes_with_values_in_HSE06_unless_they_name_another_method": ["This v_Ge(-1) lies 0.03 eV above the lowest that was found at that charge. The level between the two charges' lowest states is at 3.37 eV from the valence band's edge.", "v_Ge(-1) is never the lowest charge (a negative U), by at least 0.18 eV: 0 and -2 are equal at 3.56 eV from the valence band's edge.", "In HSE06 and HISS the range of the hole's barrier includes an extension from a point at which two orbitals seem to mix, which tends to be too high.", "In HSE06, DD-r²SCAN and HISS the carrier changes its orbital on the defect between the minima. The curves keep to one orbital, so barriers beyond that change are less sure.", "In HSE06, DD-r²SCAN, HISS and r²SCAN an atom moves by over 0.6 Å, so one straight vibration describes the change only roughly."]}, "run_times": ["HSE06 relaxation and search for lower electronic states in our DFT code, 3 runs (125 atoms): 17 to 45 s each on one H100.", "HSE06 in our DFT code: both charges' relaxations, the points of both curves, and the searches for lower electronic states (125 atoms): 246 s on one H100.", "HSE06 relaxation of the perfect supercell, and band edges in the primitive cell, in our DFT code (126 atoms): 12 s on one H100.", "HSE06 electron–phonon couplings with the band edges in our DFT code (125 atoms): 90 s on one H100.", "DD-r²SCAN in our DFT code: both charges' relaxations, the points of both curves, and the searches for lower electronic states (125 atoms): 339 s on one H100.", "DD-r²SCAN relaxation of the perfect supercell, and band edges in the primitive cell, in our DFT code (126 atoms): 15 s on one H100.", "HISS in our DFT code: both charges' relaxations, the points of both curves, and the searches for lower electronic states (125 atoms): 267 s on one H100.", "HISS relaxation of the perfect supercell, and band edges in the primitive cell, in our DFT code (126 atoms): 29 s on one H100.", "r²SCAN in our DFT code: both charges' relaxations, the points of both curves, and the searches for lower electronic states (125 atoms): 1,002 s on 32 vCPUs (AMD EPYC 9755).", "r²SCAN relaxation of the perfect supercell, and band edges in the primitive cell, in our DFT code (126 atoms): 13 s on 32 vCPUs (AMD EPYC)."]}